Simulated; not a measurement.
{"formula": "TlLa3O6", "space_group": "Cmc2_1", "property": "orbital make-up of the electronic states", "method": {"name": "r²SCAN, with Löwdin's projections of the states", "program": "our DFT code", "known_error": "In our tests on 61 crystals, our DFT code and VASP agreed within 0.05 eV on a centre and 1 point on a share nine times in ten, but another choice of orbitals often changes a share by 10 to 60% of itself, and typically moves a centre by 0.1 eV, or by 0.3 for an early metal's d and 0.7 for a metal's p."}, "notes": ["Our DFT code projects the states on free atoms' orbitals, made orthogonal by Löwdin's method, and our own script averages over energy, so counts and shares are approximate.", "A shell's centre is the mean energy of the middle 80% of its filled states, over all its element's atoms, and its marks are the means around their 10% and 90% points. Its count includes its share of the bonds, so a formally empty shell has one too.", "What a shell has below the lowest energy that is counted, as in the 2s bands of N, O and F, is left out, so its count can be short.", "Energies are from the valence-band top, and states are counted down to −12 eV, or −17 for Tl 6s. A shell may have gaps between its marks, so its centre is a mean and needn't be a level. Weight in a distant band can pull a mark far out, and the centre too.", "The shares of the highest filled and the lowest empty state are means over any states that are degenerate with them. Those within 0.3 eV can differ, since a flatter band nearby can outweigh that state.", "The rest of the states lies in shells that aren't named, such as most elements' outer s, or in no orbital, as between the atoms. Most metals' empty p shells aren't projected on, so their neighbours' counts and shares take in part of that weight.", "The d shell of La is wide enough to take in part of the neighbours' states, so its weight in the filled states can be too high.", "The f shell of La is empty in the free atom, so its count is mixed in from other states, and its weight in the filled states depends much on the projection.", "These states are calculated without spin–orbit coupling, which would split Tl 6p.", "The remaining notes are on the crystal's structure and ground state.", "The gap in r²SCAN is typically 20 to 30% too narrow, by our tests."], "structure": {"cell": {"a": 9.492, "b": 11.925, "c": 5.889}, "sites": [["Tl", "4a", 0, 0.1786, 0], ["La", "4a", 0, 0.3975, 0.4349], ["La", "8b", 0.1982, 0.1077, 0.483], ["O", "4a", 0, 0.0258, 0.1968], ["O", "4a", 0, 0.2198, 0.6543], ["O", "8b", 0.1595, 0.4855, 0.7106], ["O", "8b", 0.1617, 0.2645, 0.2049]], "relaxed_in": "r²SCAN", "starting_structure": "a calculated one from the Open Quantum Materials Database"}, "values": {"filled_shells": {"Tl 6s": {"electrons_per_atom": 0.8, "centre_eV": -5.07, "lower_mark_eV": -5.5, "upper_mark_eV": -4.1}, "Tl 6p": {"electrons_per_atom": 0.8, "centre_eV": -2.16, "lower_mark_eV": -3.2, "upper_mark_eV": -1.0}, "La 5d": {"electrons_per_atom": 1.1, "centre_eV": -1.74, "lower_mark_eV": -3.2, "upper_mark_eV": -0.7}, "La 4f": {"electrons_per_atom": 0.2, "centre_eV": -0.87, "lower_mark_eV": -2.1, "upper_mark_eV": -0.2}, "O 2p": {"electrons_per_atom": 4.8, "centre_eV": -1.23, "lower_mark_eV": -2.8, "upper_mark_eV": -0.3}}, "shares_within_0.3_eV_of_the_valence_band_top_percent": {"O 2p": 90, "La 4f": 3, "La 5d": 2, "the rest": 5}, "shares_within_0.3_eV_of_the_conduction_band_bottom_percent": {"O 2p": 39, "Tl 6s": 25, "Tl 6p": 3, "La 5d": 2, "La 4f": 2, "the rest": 29}, "shares_of_the_highest_filled_state_percent": {"O 2p": 91, "La 4f": 3, "La 5d": 1, "the rest": 5}, "shares_of_the_lowest_empty_state_percent": {"O 2p": 37, "Tl 6s": 23, "Tl 6p": 2, "La 5d": 2, "La 4f": 1, "the rest": 35}}, "ground_state": {"method": "r²SCAN", "program": "our DFT code", "energy_above_hull_meV_per_atom": 0, "magnetic_order": "none"}, "run_times": {"this_property": ["Our DFT code, r²SCAN single point with density of states (20 atoms, 80 k-points, 640-point k-mesh for the density of states): 1.9 min on 16 vCPUs (Intel Xeon)."]}}